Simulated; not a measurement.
{"series": "Ions by the loss of Br from CFBr2X, in the gas", "what_changes": "the ligand X", "about": "These values are gathered from the members' own records, and the series may have further members that aren't given here. A pair of members is compared in the methods that have both. The methods disagree on it if two put it in opposite orders, each by more than any stated margin, and it's otherwise too close to tell if one is within that margin. Signs are counted likewise. A percentage is null where the mean size is within the margin. Agreement between methods doesn't show that they're right.", "quantities": [{"quantity": "the threshold at 0 K of dissociative attachment, with the electron on what is lost, in eV", "methods_and_checks": ["A threshold is the least energy that an electron has to bring for the parts at rest, with no barrier or resonance calculated, and a negative one means that the step gives out energy. Single points in PySCF, in a triple-zeta basis with diffuse functions (quadruple zeta for CCSD(T)), on ωB97X-D3(BJ) structures, with a shared spin–orbit shift and, unless the value is vertical, zero-point energy. A member may never have been made. Each ion has the lowest form that any start reached. Other isomers weren't searched for, and may lie lower. Thresholds of attachment aren't checked against measurements."], "members": [{"member": "e⁻ + CHFBr2 → CHFBr + Br⁻ (X = H)", "ωB97M-V": -0.51, "PBE0-D3(BJ)": -0.55, "r²SCAN-D4": -0.67, "B2GP-PLYP-D3(BJ)": -0.55, "CCSD(T)": -0.52}, {"member": "e⁻ + CFClBr2 → CFClBr + Br⁻ (X = Cl)", "ωB97M-V": -0.75, "PBE0-D3(BJ)": -0.84, "r²SCAN-D4": -0.94, "B2GP-PLYP-D3(BJ)": -0.79, "CCSD(T)": -0.75}, {"member": "e⁻ + CFBr2I → CFBrI + Br⁻ (X = I)", "ωB97M-V": -0.78, "PBE0-D3(BJ)": -0.86, "r²SCAN-D4": -0.99, "B2GP-PLYP-D3(BJ)": -0.79, "CCSD(T)": -0.8}], "agreement": {"margin": 0.05, "all methods": {"on_each_member's_sign": {"agree": 3, "disagree": 0}, "on_each_pair's_order": {"agree": 2, "disagree": 0, "too_close_to_tell": 1}}, "PBE0-D3(BJ) against ωB97M-V": {"on_each_member's_sign": {"agree": 3, "disagree": 0}, "on_each_pair's_order": {"agree": 2, "disagree": 0, "too_close_to_tell": 1}, "mean_difference": -0.07, "mean_absolute_difference_as_percent_of_the_mean_size": 10.3, "mean_absolute_difference_in_changes_between_members_as_percent_of_their_mean_size": 18.5}, "r²SCAN-D4 against ωB97M-V": {"on_each_member's_sign": {"agree": 3, "disagree": 0}, "on_each_pair's_order": {"agree": 2, "disagree": 0, "too_close_to_tell": 1}, "mean_difference": -0.187, "mean_absolute_difference_as_percent_of_the_mean_size": 27.5, "mean_absolute_difference_in_changes_between_members_as_percent_of_their_mean_size": 18.5}, "B2GP-PLYP-D3(BJ) against ωB97M-V": {"on_each_member's_sign": {"agree": 3, "disagree": 0}, "on_each_pair's_order": {"agree": 2, "disagree": 0, "too_close_to_tell": 1}, "mean_difference": -0.03, "mean_absolute_difference_as_percent_of_the_mean_size": 4.4, "mean_absolute_difference_in_changes_between_members_as_percent_of_their_mean_size": 11.1}, "CCSD(T) against ωB97M-V": {"on_each_member's_sign": {"agree": 3, "disagree": 0}, "on_each_pair's_order": {"agree": 2, "disagree": 0, "too_close_to_tell": 1}, "mean_difference": -0.01, "mean_absolute_difference_as_percent_of_the_mean_size": 1.5, "mean_absolute_difference_in_changes_between_members_as_percent_of_their_mean_size": 7.4}}}, {"quantity": "the threshold at 0 K of dissociative ionisation, in eV", "methods_and_checks": ["A threshold is the least energy that an electron has to bring for the parts at rest, with no barrier or resonance calculated, and a negative one means that the step gives out energy. Single points in PySCF, in a triple-zeta basis with diffuse functions (quadruple zeta for CCSD(T)), on ωB97X-D3(BJ) structures, with a shared spin–orbit shift and, unless the value is vertical, zero-point energy. A member may never have been made. Each ion has the lowest form that any start reached. Other isomers weren't searched for, and may lie lower. The check that follows covers only the members that are marked as within it. On 16 measured thresholds of dissociative ionisation (of halomethanes, three hydrides and three carbonyls), ωB97M-V is off by a mean of 0.25 eV (2.1%), which passes the limit of 3% that was set beforehand, as do its trends."], "members": [{"member": "e⁻ + CHFBr2 → CHFBr⁺ + Br + 2 e⁻ (X = H)", "note": "It's within the check.", "ωB97M-V": 10.96, "PBE0-D3(BJ)": 11.09, "r²SCAN-D4": 11.06, "B2GP-PLYP-D3(BJ)": 10.98, "CCSD(T)": 11.04}, {"member": "e⁻ + CFClBr2 → CFClBr⁺ + Br + 2 e⁻ (X = Cl)", "note": "It's within the check.", "ωB97M-V": 10.49, "PBE0-D3(BJ)": 10.55, "r²SCAN-D4": 10.5, "B2GP-PLYP-D3(BJ)": 10.51, "CCSD(T)": 10.61}, {"member": "e⁻ + CFBr2I → CFBrI⁺ + Br + 2 e⁻ (X = I)", "note": "It's within the check.", "ωB97M-V": 10.23, "PBE0-D3(BJ)": 10.25, "r²SCAN-D4": 10.18, "B2GP-PLYP-D3(BJ)": 10.21, "CCSD(T)": 10.28}], "agreement": {"margin": 0.05, "all methods": {"on_each_member's_sign": {"agree": 3, "disagree": 0}, "on_each_pair's_order": {"agree": 3, "disagree": 0}}, "PBE0-D3(BJ) against ωB97M-V": {"on_each_member's_sign": {"agree": 3, "disagree": 0}, "on_each_pair's_order": {"agree": 3, "disagree": 0}, "mean_difference": 0.07, "mean_absolute_difference_as_percent_of_the_mean_size": 0.7, "mean_absolute_difference_in_changes_between_members_as_percent_of_their_mean_size": 15.1}, "r²SCAN-D4 against ωB97M-V": {"on_each_member's_sign": {"agree": 3, "disagree": 0}, "on_each_pair's_order": {"agree": 3, "disagree": 0}, "mean_difference": 0.02, "mean_absolute_difference_as_percent_of_the_mean_size": 0.5, "mean_absolute_difference_in_changes_between_members_as_percent_of_their_mean_size": 20.5}, "B2GP-PLYP-D3(BJ) against ωB97M-V": {"on_each_member's_sign": {"agree": 3, "disagree": 0}, "on_each_pair's_order": {"agree": 3, "disagree": 0}, "mean_difference": 0.00667, "mean_absolute_difference_as_percent_of_the_mean_size": 0.2, "mean_absolute_difference_in_changes_between_members_as_percent_of_their_mean_size": 5.5}, "CCSD(T) against ωB97M-V": {"on_each_member's_sign": {"agree": 3, "disagree": 0}, "on_each_pair's_order": {"agree": 3, "disagree": 0}, "mean_difference": 0.0833, "mean_absolute_difference_as_percent_of_the_mean_size": 0.8, "mean_absolute_difference_in_changes_between_members_as_percent_of_their_mean_size": 9.6}}}, {"quantity": "the threshold at 0 K of dissociative attachment, with the electron on what remains, in eV", "methods_and_checks": ["A threshold is the least energy that an electron has to bring for the parts at rest, with no barrier or resonance calculated, and a negative one means that the step gives out energy. Single points in PySCF, in a triple-zeta basis with diffuse functions (quadruple zeta for CCSD(T)), on ωB97X-D3(BJ) structures, with a shared spin–orbit shift and, unless the value is vertical, zero-point energy. A member may never have been made. Each ion has the lowest form that any start reached. Other isomers weren't searched for, and may lie lower. Thresholds of attachment aren't checked against measurements."], "members": [{"member": "e⁻ + CHFBr2 → CHFBr⁻ + Br (X = H)", "ωB97M-V": 1.33, "PBE0-D3(BJ)": 1.54, "r²SCAN-D4": 1.47, "B2GP-PLYP-D3(BJ)": 1.41, "CCSD(T)": 1.35}, {"member": "e⁻ + CFClBr2 → CFClBr⁻ + Br (X = Cl)", "ωB97M-V": 0.27, "PBE0-D3(BJ)": 0.41, "r²SCAN-D4": 0.26, "B2GP-PLYP-D3(BJ)": 0.32, "CCSD(T)": 0.27}, {"member": "e⁻ + CFBr2I → CFBrI⁻ + Br (X = I)", "ωB97M-V": 0.04, "PBE0-D3(BJ)": 0.13, "r²SCAN-D4": -0.05, "B2GP-PLYP-D3(BJ)": 0.1, "CCSD(T)": 0.01}], "agreement": {"margin": 0.05, "all methods": {"on_each_member's_sign": {"agree": 2, "disagree": 0, "too_close_to_tell": 1}, "on_each_pair's_order": {"agree": 3, "disagree": 0}}, "PBE0-D3(BJ) against ωB97M-V": {"on_each_member's_sign": {"agree": 2, "disagree": 0, "too_close_to_tell": 1}, "on_each_pair's_order": {"agree": 3, "disagree": 0}, "mean_difference": 0.147, "mean_absolute_difference_as_percent_of_the_mean_size": 26.8, "mean_absolute_difference_in_changes_between_members_as_percent_of_their_mean_size": 9.3}, "r²SCAN-D4 against ωB97M-V": {"on_each_member's_sign": {"agree": 2, "disagree": 0, "too_close_to_tell": 1}, "on_each_pair's_order": {"agree": 3, "disagree": 0}, "mean_difference": 0.0133, "mean_absolute_difference_as_percent_of_the_mean_size": 14.6, "mean_absolute_difference_in_changes_between_members_as_percent_of_their_mean_size": 17.8}, "B2GP-PLYP-D3(BJ) against ωB97M-V": {"on_each_member's_sign": {"agree": 2, "disagree": 0, "too_close_to_tell": 1}, "on_each_pair's_order": {"agree": 3, "disagree": 0}, "mean_difference": 0.0633, "mean_absolute_difference_as_percent_of_the_mean_size": 11.6, "mean_absolute_difference_in_changes_between_members_as_percent_of_their_mean_size": 2.3}, "CCSD(T) against ωB97M-V": {"on_each_member's_sign": {"agree": 2, "disagree": 0, "too_close_to_tell": 1}, "on_each_pair's_order": {"agree": 3, "disagree": 0}, "mean_difference": -0.00333, "mean_absolute_difference_as_percent_of_the_mean_size": 3.0, "mean_absolute_difference_in_changes_between_members_as_percent_of_their_mean_size": 3.9}}}]}